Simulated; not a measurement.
{"formula": "ScV5Ru6", "space_group": "Cmmm", "property": "Bader charges", "method": {"name": "r²SCAN, with Bader's analysis of the density", "program": "our DFT code", "known_error": "In our tests on over 100 crystals, our DFT code's and VASP's mean charges of an element differed by 0.01 e in the median, and by about 0.3 e at most, in perchlorates, where our DFT code's match a calculation with all the electrons."}, "notes": ["Sites are numbered by element in the order of the structure's list, and are given only where an element's atoms differ by 0.05 e or more.", "A Bader charge is not an oxidation state: in a salt it's usually smaller, and in an alloy it also counts how the atoms share the space.", "Our own script averages the atoms' charges, and gives any maximum of the density on a bond between two like atoms of a non-metal or metalloid to those atoms.", "Electrons between the atoms, as in an electride, count as an atom's unless the density has a maximum there.", "The remaining notes are on the crystal's structure and ground state.", "r²SCAN can give a metal moments that are too large, or that the real one lacks, and can choose the wrong order."], "structure": {"cell": {"a": 4.242, "b": 12.761, "c": 6.16}, "sites": [["Sc", "2a", 0, 0, 0], ["V", "2d", 0, 0, 0.5], ["V", "4i", 0, 0.3263, 0], ["V", "4j", 0, 0.3333, 0.5], ["Ru", "4l", 0, 0.5, 0.2642], ["Ru", "8n", 0, 0.1688, 0.2652]], "relaxed_in": "r²SCAN", "starting_structure": "a calculated one from the Alexandria database"}, "values": {"mean_charges_e": {"Sc": 1.5, "V": 1.1, "Ru": -1.16}, "charges_of_unlike_sites_e": {"V1": 1.13, "V2": 1.02, "V3": 1.15}, "mean_basin_volumes_Å3": {"Sc": 9.2, "V": 9.6, "Ru": 18.3}}, "ground_state": {"method": "r²SCAN", "program": "our DFT code", "energy_above_hull_meV_per_atom": 29, "magnetic_order": "ferromagnetic"}, "run_times": {"this_property": ["Our DFT code, r²SCAN single point with Bader charges (12 atoms, 540 k-points, spin-polarised): 52 s on 16 vCPUs (AMD EPYC)."]}}